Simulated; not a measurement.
{"formula": "Mg2MnTiN4", "space_group": "P2/m", "property": "Bader charges", "method": {"name": "r²SCAN, with Bader's analysis of the density", "program": "our DFT code", "known_error": "In our tests on over 100 crystals, our DFT code's and VASP's mean charges of an element differed by 0.01 e in the median, and by about 0.3 e at most, in perchlorates, where our DFT code's match a calculation with all the electrons."}, "notes": ["Sites are numbered by element in the order of the structure's list, and are given only where an element's atoms differ by 0.05 e or more.", "A Bader charge is not an oxidation state: in a salt it's usually smaller, and in an alloy it also counts how the atoms share the space.", "Our own script averages the atoms' charges, and gives any maximum of the density on a bond between two like atoms of a non-metal or metalloid to those atoms.", "The remaining notes are on the crystal's structure and ground state.", "r²SCAN can choose the wrong magnetic order, or give one to a crystal that really has none."], "caution": "The crystal's structure or ground state is in some doubt; see the notes after the results.", "values": {"mean_charges_e": {"Mg": 1.72, "Mn": 1.66, "Ti": 2.09, "N": -1.8}, "charges_of_unlike_sites_e": {"N1": -1.77, "N2": -1.83}, "mean_basin_volumes_Å3": {"Mg": 4.5, "Mn": 7.4, "Ti": 7.0, "N": 13.0}}, "structure": {"cell": {"a": 5.114, "b": 2.974, "c": 5.246, "beta": 109.13}, "sites": [["Mg", "1a", 0, 0, 0], ["Mg", "1e", 0.5, 0.5, 0], ["Mn", "1f", 0, 0.5, 0.5], ["Ti", "1g", 0.5, 0, 0.5], ["N", "2m", 0.2368, 0, 0.7261], ["N", "2n", 0.2538, 0.5, 0.2706]], "relaxed_in": "r²SCAN", "starting_structure": "a calculated one from the Alexandria database"}, "ground_state": {"method": "r²SCAN", "program": "our DFT code", "energy_above_hull_meV_per_atom": 22, "magnetic_order": "antiferromagnetic"}, "notes_on_the_results": {"notes": ["The remaining notes are on the crystal's structure and ground state.", "Without a U, the gap in r²SCAN of a compound with moments on an open d shell can be several times too narrow."]}, "run_times": {"this_property": ["Our DFT code, r²SCAN single point with Bader charges (16 atoms, 240 k-points, spin-polarised): 26 s on 16 vCPUs (AMD EPYC)."]}}